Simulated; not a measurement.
{"material": "amorphous Si₂₈Se₇₂", "family": "selector and phase-change alloys", "design": {"base": "Se", "second": "Si", "second_percent": 28, "third": null, "third_percent": 0, "fourth": null, "fourth_percent": 0}, "nominal_atomic_percent": {"Se": 72.0, "Si": 28.0}, "method": "One cell of this glass, which learned potentials quenched from the melt and DFT then relaxed. One cell's values scatter about the glass's. The melts were cooled under a load, which was chosen to bring six trial glasses near their measured densities. So fast a quench leaves more disorder than a real glass has, and the composition may really crystallise or unmix. VASP then calculated the cells in r²SCAN+rVV10 at one k-point, without spin. A cell counts as relaxed if no force is over 0.15 eV/Å. A learned potential proposes how the ions follow a strain or a field, and directions in which it slides are pinned. That can leave one cell's modulus a fifth too high. The moduli are Voigt's averages, an upper bound. Neighbours are counted within 0.4 Å of the sum of their covalent radii but not across four-membered rings, and their means are over the atoms. The mean bond length averages each kind of bond's median. The formation energy is from the elements' crystals and molecules, whose runs had their own cutoff and k-meshes, with no correction. The electrons' responses are plain r²SCAN's. The spectrum is of independent electrons on a finer mesh, with the empty bands raised by HSE06's shift. Tauc's line is fitted where α is 100,000 to 400,000 per cm. The index is at 1550 nm, from that spectrum alone. The index leaves out the defects' absorption, below the Tauc gap or under 0.25 eV in r²SCAN. A nearly gapless cell's index can be a fifth from the others'.", "check_against_measurements": {"summary": "Against measurements on chalcogenide films and glasses, this method's mean error, and its root-mean-square error in a change, were: density 3% low and 4% (32 cases, and 1 with no value); Young's modulus 14% low and 20% (32 cases); index 7% high and 11% (18 cases); dielectric constant κ 4% high and 24% (8 cases, and 2 with no value); Tauc gap 22% low and 29% (27 cases). Over amorphous materials of all sorts, they were 1% high and 2% for 50 bond lengths, and 1% high and 13% for 53 coordination numbers. Between like materials the Tauc gap did no better than predicting no change. There were too few cases to judge dielectric constant κ. No formation energy or thermal conductivity was compared.", "properties": {"density": {"bar": "met", "least_change_taken_as_resolved": "10%"}, "Young's modulus": {"bar": "missed, with an error in a change of 20%, against a bar of 13% and 44% for predicting no change", "least_change_taken_as_resolved": "22%"}, "refractive index": {"bar": "missed, with an error in a change of 11%, against a bar of 3.5% and 22% for predicting no change", "least_change_taken_as_resolved": "13%"}, "mean bond length": {"bar": "missed, with an error in a change of 2.7% among films, against a bar of 2% and 22% for predicting no change", "least_change_taken_as_resolved": "4%"}, "mean coordination number": {"bar": "missed, with an error in a change of 13% (15% among films), against a bar of 10% and 69% for predicting no change", "least_change_taken_as_resolved": "17%"}}, "failed": {"Tauc gap, between like materials": "an error in a change of 29%, against a bar of 9% and 24% for predicting no change"}}, "atoms_in_the_cell": {"Se": 72, "Si": 28}, "density_g_per_cm3": 3.443, "youngs_modulus_gpa": 13.355, "mean_coordination": 2.56, "mean_bond_length_angstrom": 2.303, "formation_energy_ev_per_atom": -0.336, "static_dielectric_constant": 5.997, "refractive_index": 2.153, "tauc_gap_ev": 2.373, "bulk_modulus_gpa": 10.775, "shear_modulus_gpa": 5.163, "electronic_dielectric_constant": 4.733, "hse06_gap_between_levels_at_gamma_ev": 2.524, "failures": [], "structure_from_the_learned_potential": {"cubic_cell_side_angstrom": 14.574, "positions_angstrom": {"Se": [[11.075, 0.956, 10.49], [11.977, 6.649, 8.742], [5.911, 2.946, 7.082], [9.704, 7.183, 9.218], [2.483, 1.645, 10.319], [8.928, 1.905, 5.059], [9.361, 10.223, 6.965], [11.25, 9.169, 11.17], [6.67, 7.985, 9.051], [5.981, 2.922, 10.703], [4.949, 13.86, 11.061], [8.523, 9.203, 3.659], [0.644, 3.775, 3.617], [14.012, 13.032, 9.746], [6.486, 4.343, 13.783], [3.019, 13.877, 1.628], [12.295, 8.408, 5.869], [11.235, 4.41, 11.902], [14.261, 0.863, 1.388], [1.374, 7.989, 6.278], [1.533, 13.428, 12.683], [7.791, 12.93, 4.606], [14.221, 11.437, 6.328], [4.403, 6.591, 11.449], [12.369, 6.181, 3.181], [13.612, 10.182, 13.385], [14.145, 8.925, 9.12], [0.486, 11.604, 1.825], [12.327, 13.394, 13.403], [3.77, 1.571, 4.086], [9.444, 11.995, 1.266], [0.433, 0.09, 4.742], [12.331, 9.795, 2.502], [9.93, 10.266, 12.811], [14.176, 6.763, 11.851], [1.006, 8.129, 3.917], [13.882, 4.354, 0.307], [1.648, 2.471, 7.001], [9.264, 3.588, 8.491], [3.318, 5.096, 5.276], [12.187, 2.422, 6.201], [6.402, 4.275, 3.836], [13.464, 0.098, 8.13], [6.413, 10.412, 11.495], [7.954, 9.09, 12.848], [5.691, 9.92, 1.157], [7.444, 6.712, 1.467], [3.803, 1.717, 13.791], [8.408, 0.697, 1.896], [5.932, 10.563, 6.388], [11.415, 7.214, 14.385], [3.028, 4.886, 12.256], [0.486, 7.688, 0.946], [14.22, 1.897, 12.447], [11.436, 13.899, 3.872], [10.933, 1.897, 14.174], [4.889, 7.858, 13.411], [6.842, 6.537, 7.167], [3.709, 5.622, 1.512], [3.471, 10.024, 2.065], [11.447, 3.001, 2.672], [6.0, 13.228, 14.513], [9.924, 5.497, 5.634], [7.726, 11.369, 9.835], [5.249, 13.524, 2.179], [8.569, 14.045, 12.632], [2.449, 13.388, 7.692], [5.368, 0.745, 7.748], [2.799, 11.495, 13.241], [5.067, 7.897, 4.242], [13.743, 3.711, 9.543], [1.651, 10.146, 9.29]], "Si": [[0.889, 0.32, 6.993], [8.925, 5.708, 7.663], [13.265, 8.167, 3.84], [10.094, 3.349, 6.397], [13.686, 2.954, 2.132], [5.567, 6.141, 0.256], [0.764, 11.958, 8.259], [10.699, 0.234, 12.637], [13.148, 6.376, 1.062], [11.083, 1.529, 4.401], [4.692, 1.228, 9.867], [6.596, 8.465, 2.668], [2.56, 11.749, 0.921], [4.753, 3.417, 12.574], [4.768, 3.326, 5.136], [12.494, 2.653, 11.136], [3.182, 0.334, 12.06], [14.169, 9.242, 6.86], [1.614, 2.031, 4.754], [12.721, 5.485, 10.578], [12.633, 8.217, 12.735], [14.033, 9.75, 0.983], [4.689, 5.754, 3.568], [7.38, 9.954, 8.058], [7.915, 10.737, 5.257], [12.979, 0.896, 14.081], [9.346, 13.487, 2.994], [8.194, 13.652, 0.289]]}}, "structure_relaxed_by_dft": {"cubic_cell_side_angstrom": 14.615, "positions_angstrom": {"Se": [[11.161, 0.961, 10.522], [11.949, 6.708, 8.85], [5.994, 2.85, 6.946], [9.686, 7.216, 9.371], [2.429, 1.59, 10.332], [8.971, 1.978, 5.055], [9.397, 10.106, 6.981], [11.291, 9.27, 11.223], [6.676, 8.077, 9.214], [5.881, 2.99, 10.643], [4.968, 13.911, 11.047], [8.547, 9.248, 3.6], [0.62, 3.823, 3.622], [14.004, 13.088, 9.716], [6.424, 4.373, 13.753], [3.106, 13.865, 1.638], [12.369, 8.355, 5.931], [11.278, 4.397, 11.967], [14.362, 0.914, 1.388], [1.4, 7.96, 6.305], [1.582, 13.401, 12.731], [7.893, 12.929, 4.656], [14.252, 11.418, 6.327], [4.315, 6.572, 11.408], [12.33, 6.195, 3.183], [13.677, 10.209, 13.471], [14.203, 8.962, 9.173], [0.513, 11.604, 1.872], [12.466, 13.436, 13.404], [3.73, 1.548, 4.06], [9.615, 12.084, 1.285], [0.379, 0.136, 4.728], [12.387, 9.816, 2.576], [9.969, 10.375, 12.864], [14.188, 6.805, 11.913], [0.992, 8.031, 3.947], [13.874, 4.392, 0.297], [1.634, 2.495, 6.995], [9.253, 3.598, 8.535], [3.322, 5.096, 5.238], [12.207, 2.543, 6.227], [6.392, 4.251, 3.766], [13.473, 0.077, 8.061], [6.477, 10.599, 11.553], [7.978, 9.209, 12.879], [5.622, 9.815, 1.074], [7.468, 6.737, 1.394], [3.826, 1.703, 13.797], [8.435, 0.692, 1.943], [5.987, 10.572, 6.414], [11.424, 7.293, 14.441], [2.93, 4.882, 12.26], [0.462, 7.693, 1.003], [14.314, 1.948, 12.501], [11.506, 13.996, 3.949], [11.017, 1.864, 14.23], [4.831, 7.873, 13.346], [6.768, 6.54, 7.404], [3.707, 5.781, 1.486], [3.471, 9.988, 2.09], [11.477, 2.999, 2.647], [6.128, 13.145, 14.564], [9.853, 5.597, 5.737], [7.8, 11.449, 9.836], [5.317, 13.363, 2.184], [8.665, 14.096, 12.693], [2.426, 13.417, 7.647], [5.321, 0.729, 7.726], [2.878, 11.505, 13.316], [5.182, 7.87, 4.285], [13.801, 3.756, 9.6], [1.643, 10.216, 9.34]], "Si": [[0.875, 0.33, 6.978], [8.889, 5.752, 7.795], [13.295, 8.141, 3.882], [10.089, 3.429, 6.433], [13.716, 2.991, 2.126], [5.561, 6.205, 0.182], [0.74, 11.999, 8.257], [10.802, 0.222, 12.67], [13.14, 6.408, 1.074], [11.134, 1.594, 4.429], [4.65, 1.235, 9.851], [6.621, 8.464, 2.635], [2.593, 11.742, 0.959], [4.68, 3.443, 12.555], [4.763, 3.305, 5.069], [12.572, 2.661, 11.191], [3.188, 0.309, 12.078], [14.25, 9.227, 6.898], [1.588, 2.068, 4.742], [12.739, 5.509, 10.646], [12.652, 8.279, 12.786], [14.075, 9.773, 1.037], [4.703, 5.774, 3.54], [7.423, 9.978, 8.112], [7.972, 10.721, 5.274], [13.083, 0.902, 14.117], [9.432, 13.544, 3.034], [8.291, 13.697, 0.318]]}}, "run_times": ["melt and quench on a learned NEP in LAMMPS, and an anneal on PET-MAD-S 1.6, 6 runs (100 atoms): 852 to 1,388 s each on 4 vCPUs (AMD EPYC).", "r²SCAN+rVV10 relaxation in VASP, 6 runs (100 atoms): 338 to 1,317 s each on 16 vCPUs (AMD EPYC, Intel Xeon).", "r²SCAN response to a field in VASP, 4 runs (100 atoms): 1,826 to 3,487 s each on 16 vCPUs (AMD EPYC).", "r²SCAN+rVV10 force constants in VASP, 4 runs (100 atoms): 568 to 678 s each on 16 vCPUs (AMD EPYC).", "r²SCAN+rVV10 elastic constants in VASP, 6 runs (100 atoms): 761 to 1,669 s each on 16 vCPUs (AMD EPYC).", "HSE06 levels in VASP, 4 runs (100 atoms): 177 to 653 s each on 16 vCPUs (AMD EPYC).", "r²SCAN optical spectrum in VASP, 4 runs (100 atoms): 422 to 841 s each on 16 vCPUs (AMD EPYC, Intel Xeon)."]}